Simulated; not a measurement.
{"material": "ZrSeS on PtSeS", "family": "stacked monolayers of transition-metal dichalcogenides", "design": {"first": "PtSeS", "second": "ZrSeS"}, "what": "The band offsets of one monolayer on another. The barrier for an electron is the second sheet's conduction edge less the first's, and for a hole the first's valence edge less the second's. Where a sheet's two faces are of different elements, the one named last faces the other sheet. A polar sheet's free structure may be given either way up. No sheet's stability was tested. Structures are Cartesian, in Å.", "method": "Each free sheet is relaxed in r²SCAN+rVV10 within its structure type, after a rough relaxation in PBEsol. Its band edges against the vacuum are HSE06's, with r²SCAN's shift by spin–orbit coupling. A slightly strained common cell, relaxed in r²SCAN+rVV10, adds the dipole that joining makes. It stands for a twisted or incommensurate stack, on which the spacing and binding depend. The sheets' mixing of states and screening of each other are left out, as are excitons, and an alloy is one ordered cell. All is in VASP, without spin polarisation.", "check_against_measurements": {"summary": "Five measured barriers for electrons, all between dichalcogenides of Mo, W or Pt, were missed by 0.07 eV on average, and the difference between two that share a sheet by 0.13 eV, against 0.29 for predicting no change. Three are differences of excitons' energies that neglect their binding, so are probably too small (Baranowski 2017, Catanzaro 2023, Zhao 2024), one is converted from a valence offset (Li 2021, with Goryca 2019's gaps), and the only one from tunnelling spectra was missed by 0.26 eV (Zhang 2025). No polar sheet, no sheet of Zr, Hf or Pd, and no gap or binding energy was checked.", "properties": {"barrier for electrons": {"bar": "missed, with only five measured junctions and four independent changes, where it asks for six of each (their error in a change was 0.13 eV, against 0.29 for predicting none)", "least_change_taken_as_resolved": "0.3 eV"}}, "failed": {"barrier for holes": "an error in a change of 1.12 eV, against a bar of 0.35 and 1.07 for predicting no change, mostly through three doubtful measurements among nine"}}, "caution": "Some of these results are doubtful; see the notes after them.", "first": {"name": "PtSeS", "formula": "PtSeS", "structure_type": "octahedra, like CdI₂", "edges_against_the_facing_vacuum_eV": {"r2SCAN": {"valence": -6.623, "conduction": -4.838}, "HSE06": {"valence": -6.923, "conduction": -4.655}, "HSE06_with_spin_orbit_shift": {"valence": -6.786, "conduction": -4.675}}, "edges_in_this_cell's_zone": ["Γ", "0.45 Å⁻¹ from Γ"], "gap_eV": 2.111, "least_direct_gap_eV": 2.29, "vacuum_rise_from_far_to_facing_side_eV": 0.744, "before_relaxing": {"symbols": ["S", "Pt", "Se"], "cell": [[3.4463, 0.0, 0.0], [-1.72315, 2.984583, 0.0], [0.0, 0.0, 16.970596]], "positions": [[-0.0, 1.989722, 7.0], [0.0, 0.0, 8.359818], [1.72315, 0.994861, 9.970596]]}, "relaxed": {"symbols": ["S", "Pt", "Se"], "cell": [[3.606292, 0.0, 0.0], [-1.803146, 3.12314, 0.0], [0.0, 0.0, 16.576884]], "positions": [[-0.0, 2.082093, 7.0], [-0.0, 0.0, 8.224162], [1.803146, 1.041047, 9.576884]]}}, "second": {"name": "ZrSeS", "formula": "ZrSeS", "structure_type": "octahedra, like CdI₂", "edges_against_the_facing_vacuum_eV": {"r2SCAN": {"valence": -6.17, "conduction": -5.092}, "HSE06": {"valence": -6.421, "conduction": -4.932}, "HSE06_with_spin_orbit_shift": {"valence": -6.305, "conduction": -4.929}}, "edges_in_this_cell's_zone": ["Γ", "M"], "gap_eV": 1.376, "least_direct_gap_eV": 1.981, "vacuum_rise_from_far_to_facing_side_eV": -0.084, "before_relaxing": {"symbols": ["S", "Zr", "Se"], "cell": [[3.6751, 0.0, 0.0], [-1.83755, 3.18273, 0.0], [0.0, 0.0, 17.151943]], "positions": [[-0.0, 2.12182, 7.0], [0.0, 0.0, 8.450097], [1.83755, 1.06091, 10.151943]]}, "relaxed": {"symbols": ["S", "Zr", "Se"], "cell": [[3.73564, 0.0, 0.0], [-1.86782, 3.235159, 0.0], [0.0, 0.0, 17.006284]], "positions": [[-0.0, 2.156773, 7.0], [-0.0, 0.0, 8.38677], [1.86782, 1.078386, 10.006284]]}}, "alignment": "type I, with both carriers lowest in ZrSeS", "barriers_from_first_into_second_eV": {"electron": -0.268, "hole": -0.467}, "stack": {"principal_strains": [[-0.0024, -0.0024], [0.0024, 0.0024]], "spacing_A": 3.283, "rigid_binding_meV_per_A2": 14.12, "rise_of_second_sheet_by_the_dipole_eV": -0.014, "before_relaxing": {"symbols": ["S", "Pt", "Se", "S", "Pt", "Se", "S", "Pt", "Se", "S", "Pt", "Se", "S", "Pt", "Se", "S", "Pt", "Se", "S", "Pt", "Se", "S", "Pt", "Se", "S", "Pt", "Se", "S", "Pt", "Se", "S", "Pt", "Se", "S", "Pt", "Se", "S", "Pt", "Se", "S", "Zr", "Se", "S", "Zr", "Se", "S", "Zr", "Se", "S", "Zr", "Se", "S", "Zr", "Se", "S", "Zr", "Se", "S", "Zr", "Se", "S", "Zr", "Se", "S", "Zr", "Se", "S", "Zr", "Se", "S", "Zr", "Se", "S", "Zr", "Se"], "cell": [[12.97169, 0.0, 0.0], [-6.485844, 11.233813, 0.0], [0.0, 0.0, 22.985168]], "positions": [[-1.496733, 8.929441, 9.576884], [-2.993466, 10.369674, 8.352722], [-3.492377, 8.353348, 7.0], [1.995645, 8.065302, 9.576884], [0.498912, 9.505534, 8.352722], [1e-06, 7.489208, 7.0], [5.488023, 7.201162, 9.576884], [3.99129, 8.641395, 8.352722], [3.492379, 6.625069, 7.0], [8.980401, 6.337023, 9.576884], [7.483668, 7.777255, 8.352722], [6.984757, 5.76093, 7.0], [-0.498911, 5.472884, 9.576884], [-1.995644, 6.913116, 8.352722], [-2.494555, 4.89679, 7.0], [2.993467, 4.608744, 9.576884], [1.496734, 6.048976, 8.352722], [0.997823, 4.032651, 7.0], [6.485845, 3.744605, 9.576884], [4.989112, 5.184837, 8.352722], [4.490201, 3.168511, 7.0], [9.978223, 2.880465, 9.576884], [8.48149, 4.320697, 8.352722], [7.982579, 2.304372, 7.0], [0.498911, 2.016326, 9.576884], [-0.997822, 3.456558, 8.352722], [11.474957, 1.440232, 7.0], [3.991289, 1.152186, 9.576884], [2.494556, 2.592418, 8.352722], [1.995645, 0.576093, 7.0], [7.483667, 0.288047, 9.576884], [5.986934, 1.728279, 8.352722], [-0.997821, 10.945766, 7.0], [4.490201, 10.65772, 9.576884], [9.479312, 0.864139, 8.352722], [2.494557, 10.081627, 7.0], [-4.989111, 9.793581, 9.576884], [0.0, 0.0, 8.352722], [5.986935, 9.217487, 7.0], [8.957793, 0.17, 12.978884], [10.038768, 2.042302, 14.365654], [7.87682, 2.042302, 15.985168], [5.714871, 5.786906, 12.978884], [6.795846, 7.659209, 14.365654], [4.633897, 7.659209, 15.985168], [5.714871, 2.042302, 12.978884], [6.795845, 3.914604, 14.365654], [4.633897, 3.914605, 15.985168], [-0.770974, 9.531511, 12.978884], [6.795845, 0.17, 14.365654], [4.633897, 0.17, 15.985168], [2.471949, 7.659208, 12.978884], [3.552923, 9.531511, 14.365654], [1.390975, 9.531511, 15.985168], [2.471948, 3.914604, 12.978884], [3.552923, 5.786907, 14.365654], [1.390975, 5.786907, 15.985168], [2.471948, 0.17, 12.978884], [3.552923, 2.042302, 14.365654], [1.390974, 2.042302, 15.985168], [-0.770974, 5.786906, 12.978884], [0.31, 7.659209, 14.365654], [-1.851948, 7.659209, 15.985168], [-0.770974, 2.042302, 12.978884], [0.31, 3.914604, 14.365654], [-1.851948, 3.914605, 15.985168], [5.714871, 9.531511, 12.978884], [0.31, 0.17, 14.365654], [11.119742, 0.17, 15.985168], [-4.013896, 7.659208, 12.978884], [-2.932922, 9.531511, 14.365654], [-5.09487, 9.531511, 15.985168], [8.957793, 3.914604, 12.978884], [-2.932922, 5.786907, 14.365654], [7.87682, 5.786907, 15.985168]]}, "relaxed": {"symbols": ["S", "Pt", "Se", "S", "Pt", "Se", "S", "Pt", "Se", "S", "Pt", "Se", "S", "Pt", "Se", "S", "Pt", "Se", "S", "Pt", "Se", "S", "Pt", "Se", "S", "Pt", "Se", "S", "Pt", "Se", "S", "Pt", "Se", "S", "Pt", "Se", "S", "Pt", "Se", "S", "Zr", "Se", "S", "Zr", "Se", "S", "Zr", "Se", "S", "Zr", "Se", "S", "Zr", "Se", "S", "Zr", "Se", "S", "Zr", "Se", "S", "Zr", "Se", "S", "Zr", "Se", "S", "Zr", "Se", "S", "Zr", "Se", "S", "Zr", "Se"], "cell": [[12.97169, 0.0, 0.0], [-6.485844, 11.233813, 0.0], [0.0, 0.0, 22.868089]], "positions": [[-1.502689, 8.924391, 9.58289], [-2.995021, 10.37036, 8.362301], [-3.493233, 8.353899, 7.001685], [1.990537, 8.070794, 9.577957], [0.496609, 9.506723, 8.35809], [-0.001159, 7.489949, 7.0], [5.486528, 7.205492, 9.588894], [3.991831, 8.642898, 8.360921], [3.494559, 6.62645, 7.00048], [8.979488, 6.33167, 9.588892], [7.483607, 7.777487, 8.362834], [6.985934, 5.760707, 7.001027], [-0.49571, 5.46936, 9.575099], [-1.996943, 6.912058, 8.357646], [-2.495093, 4.894303, 7.000245], [2.997655, 4.613554, 9.581822], [1.497479, 6.049856, 8.355459], [0.998272, 4.031953, 7.00004], [6.486927, 3.745434, 9.592212], [4.990876, 5.186174, 8.360354], [4.491858, 3.169416, 7.00049], [9.980221, 2.877119, 9.588101], [8.481557, 4.319635, 8.361158], [7.981911, 2.3043, 7.000311], [0.505593, 2.015965, 9.587736], [-0.9977, 3.454405, 8.359091], [11.474088, 1.437792, 7.001347], [3.992565, 1.152845, 9.59057], [2.495534, 2.592623, 8.360308], [1.994724, 0.576778, 7.002127], [7.479393, 0.289179, 9.590005], [5.986255, 1.729079, 8.361714], [-1.000339, 10.947941, 7.000677], [4.488468, 10.66156, 9.5916], [9.47847, 0.86382, 8.361571], [2.493392, 10.082305, 7.000553], [-4.990656, 9.792069, 9.593618], [0.000207, 8e-06, 8.361656], [5.987708, 9.217894, 7.002569], [8.962048, 0.169238, 12.867149], [10.038494, 2.041054, 14.249975], [7.876665, 2.041803, 15.866919], [5.713985, 5.784153, 12.867451], [6.796655, 7.65999, 14.249464], [4.635622, 7.658696, 15.867512], [5.716423, 2.039104, 12.865191], [6.796109, 3.914819, 14.249485], [4.634328, 3.914524, 15.867525], [-0.763971, 9.533467, 12.873875], [6.793844, 0.170493, 14.249209], [4.633303, 0.17145, 15.867645], [2.478034, 7.65438, 12.878884], [3.552852, 9.53167, 14.251367], [1.391938, 9.532728, 15.867849], [2.46868, 3.909127, 12.87501], [3.553508, 5.786898, 14.251891], [1.391426, 5.786685, 15.868089], [2.470054, 0.169481, 12.864254], [3.55287, 2.043108, 14.249861], [1.38996, 2.040353, 15.867489], [-0.773822, 5.790392, 12.881783], [0.309495, 7.659912, 14.254782], [-1.853051, 7.660277, 15.867654], [-0.773834, 2.041109, 12.868212], [0.309786, 3.913566, 14.254001], [-1.853179, 3.914305, 15.867803], [5.719231, 9.529117, 12.862879], [0.308696, 0.16915, 14.24817], [11.120335, 0.169715, 15.867664], [-4.011913, 7.664452, 12.867263], [-2.934242, 9.532238, 14.251064], [-5.09515, 9.532581, 15.867735], [8.957155, 3.917669, 12.867418], [-2.934189, 5.785682, 14.250778], [7.876911, 5.788014, 15.867573]]}}, "notes_on_the_results": {"warnings": ["One barrier is too near zero for this method to settle the type of alignment."]}, "run_times": ["r²SCAN+rVV10 relaxation of a free sheet in VASP, on 9×9 k-points, 2 runs (3 atoms): 334 to 398 s each on 16 vCPUs (AMD EPYC, Intel Xeon).", "r²SCAN and HSE06 bands of a free sheet in VASP, on 18×18 k-points (3 atoms): 274 s on 16 vCPUs (AMD EPYC).", "r²SCAN bands of a free sheet with spin–orbit coupling in VASP, on 36×36 k-points (3 atoms): 374 s on 16 vCPUs (Intel Xeon).", "r²SCAN and HSE06 bands of a free sheet in VASP, on 12×12 k-points (3 atoms): 125 s on 16 vCPUs (Intel Xeon).", "r²SCAN bands of a free sheet with spin–orbit coupling in VASP, on 24×24 k-points (3 atoms): 272 s on 16 vCPUs (AMD EPYC).", "r²SCAN+rVV10 search for the stack's spacing in VASP, on 2×2 k-points (75 atoms): 2,757 s on 60 vCPUs (AMD EPYC).", "r²SCAN+rVV10 relaxation of the stack in VASP, on 2×2 k-points (75 atoms): 861 s on 60 vCPUs (Intel Xeon).", "r²SCAN+rVV10 energy and dipole of the stack in VASP, on 2×2 k-points (75 atoms): 571 s on 60 vCPUs (Intel Xeon).", "r²SCAN+rVV10 energy and dipole of the stack's lower sheet in VASP, on 2×2 k-points (39 atoms): 2,033 s on 60 vCPUs (Intel Xeon).", "r²SCAN+rVV10 energy and dipole of the stack's upper sheet in VASP, on 2×2 k-points (36 atoms): 356 s on 60 vCPUs (Intel Xeon)."]}